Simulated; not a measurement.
{"material": "Mg on AlAs(110)", "family": "semiconductors under one contact", "design": {"semiconductor": "AlAs", "face": "(110)", "contact": "Mg"}, "name": "Mg on AlAs(110)", "semiconductor": "AlAs", "semiconductor_face": "(110)", "contact": "Mg", "contact_structure": "hcp", "contact_space_group": "P6_3/mmc", "spin": "none, so any magnetic order is left out", "terminating_element": null, "segregated_element": null, "method": "Periodic cells of alternating semiconductor and contact, each with two interfaces and its own orientation of the contact, which takes the strain. The learned potential PET-MAD chose each cell's endings and arrangement. Our DFT code then relaxed all but the semiconductor's middle in r²SCAN (PAW, 480 eV). A barrier joins r²SCAN's Fermi level to the bulk's HSE06 band edges through the electrostatic potential in that middle, with spin–orbit coupling in the valence edge. It and the interface energy are means of the cell's two interfaces. The interface energy is against the bulk semiconductor and the strained contact, whose strain energy is the learned potential's, at the chemical potentials given, which are in the middle of any range that is left free, and against the pure element for any added atoms. That with no reservoir has each cell at the potentials that favour it least, of those that the two crystals allow. A relaxation has settled once its forces are under 0.12 eV/Å and the next step promises under 0.03 eV, or once they are under 0.35 eV/Å and two steps have gained under 0.03 eV.", "check_against_measurements": {"summary": "The calculated electron barriers were compared with 84 published values, for cleanly laid metals and a few silicides on 16 semiconductors, and their difference between two semiconductors under one contact was 0.42 eV off (root mean square), or 0.38 eV without two partly finished cases. Diamond, SiC, GaN and ZnO were then set aside, as their barriers had been 0.6 to 1.2 eV off in separate checks of changing the contact, and on the other eleven it was 0.30 eV off, against 0.58 eV for predicting none, with barriers that were 0.16 eV too low on average, and nearly 0.4 eV on ZnS, ZnTe and CdTe. The difference between two contacts on one III–V crystal was worse than predicting none, and so was that between two nitrides or other such compounds on Si or Ge. On Ge, counting a later comparison, six of the seven contacts that were calculated under 0.35 eV measure 0.49 to 0.60. The ordered alloys, InAs, GaSb, AlSb, AlP, BP, BAs, BeTe, CdSe, the polar faces of CdS, compound contacts on any of these but Si and Ge, hole barriers, interface energies and the effect of changing the face are unchecked.", "properties": {"electron barrier": {"bar": "missed, with an error in a change of 0.42 eV, against a bar of 0.40 and 1.50 for predicting no change, once two partly finished cases are counted", "least_change_taken_as_resolved": "0.45 eV"}}, "failed": {"a barrier's change between two contacts on one III–V crystal": "an error in a change of 0.22 eV, against a bar of 0.40 and 0.17 for predicting no change", "a barrier's change between two nitrides or other such compounds on Si or Ge": "an error in a change of 0.36 eV, against a bar of 0.40 and 0.26 for predicting no change"}}, "notes": ["arsenic's chemical potential is against its layers as r²SCAN relaxed them, which lie much further apart than in grey arsenic", "every interface is clean and at 0 K; the search lets the outer 3 to 4 Å of each crystal mix, which for a reactive metal can take up most or all of the contact, as that may be only 11 Å thick", "the search is short and can miss the lowest arrangement, and the barriers have no image lowering or band bending", "the k-mesh is shifted to leave out the zone's centre, so states at a band's very edge aren't sampled; a negative barrier means that the Fermi level lies in the band, and its size is rough", "VASP supplied the band edges' small steps from the k-mesh to the true extrema, and the spin–orbit shift"], "caution": "Some of these results are doubtful; see the notes after them.", "electron_barrier_eV": 0.82, "hole_barrier_eV": 1.17, "hse06_band_gap_eV": 1.99, "interface_energy_J_per_m2": 0.03, "interface_energy_with_no_reservoir_J_per_m2": 0.44, "values_are": "means over the cells", "cells_without_a_result": 0, "barrier_standard_error_eV": 0.07, "barrier_standard_error_is": "from the 0.14 eV by which such a contact's cells usually scatter", "chemical_potentials_against_the_elements_eV": {"Al": -0.63, "As": -0.63, "Mg": 0.0}, "cells": [{"contact_face": "(0001)", "contact_strains_percent": [3.0, 0.9], "area_angstrom2": 91.1, "formula": "Al47As56Mg69", "electron_barrier_eV": 0.83, "hole_barrier_eV": 1.17, "interface_energy_J_per_m2": -0.06, "rough_electron_barriers_at_the_semiconductors_upper_and_lower_faces_from_the_field_in_its_middle_eV": [0.66, 0.99], "k_mesh": [6, 2, 1], "largest_force_eV_per_angstrom": 0.075, "relaxation_settled": true, "thickest_mixed_layer_angstrom": 2.5, "contact_atoms": 69, "contact_atoms_over_3.6_angstrom_from_the_semiconductors": 39, "structure_from_the_learned_potential": {"lattice_angstrom": [[0.0, 5.676, 0.0], [-16.055, 0.0, 0.0], [-0.883, -2.083, 43.338]], "species": ["Mg", "Mg", "Mg", "Mg", "Mg", "Mg", "Mg", "Mg", "Mg", "Mg", "As", "As", "Mg", "Mg", "Mg", "Mg", "As", "Mg", "Mg", "Mg", "Mg", "As", "Mg", "As", "As", "As", "As", "As", "As", "Al", "Al", "Al", "Al", "Al", "Al", "Al", "Al", "As", "As", "As", "As", "Al", "As", "Al", "As", "Al", "As", "Al", "As", "Al", "As", "Al", "As", "Al", "As", "Al", "As", "Al", "As", "Al", "As", "Al", "As", "Al", "As", "Al", "As", "Al", "As", "Al", "As", "Al", "As", "Al", "As", "Al", "As", "Al", "As", "Al", "As", "Al", "As", "Al", "As", "Al", "As", "Al", "As", "Al", "As", "Al", "As", "Al", "As", "Al", "As", "As", "As", "As", "As", "Al", "Al", "Al", "Al", "Al", "Al", "Al", "Al", "As", "As", "As", "As", "As", "Al", "Mg", "As", "Al", "As", "Al", "As", "Mg", "Mg", "Mg", "As", "Mg", "Mg", "Mg", "Mg", "Mg", "Mg", "As", "Mg", "Mg", "Mg", "Mg", "Mg", "Mg", "Mg", "Mg", "Mg", "Mg", "Mg", "Mg", "Mg", "Mg", "Mg", "Mg", "Mg", "Mg", "Mg", "Mg", "Mg", "Mg", "Mg", "Mg", "Mg", "Mg", "Mg", "Mg", "Mg", "Mg", "Mg", "Mg", "Mg", "Mg", "Mg", "Mg", "Mg", "Mg", "Mg", "Mg"], "cartesian_positions_angstrom": [[-10.304, 3.578, -16.408], [-13.602, 3.556, -16.42], [-2.449, 1.219, -16.251], [-5.448, 1.133, -16.199], [-15.501, 0.38, -16.21], [-8.567, 0.711, -16.133], [-7.068, 3.723, -15.905], [-12.06, 0.685, -15.964], [-3.882, 3.993, -15.394], [-0.524, 3.24, -15.058], [-14.128, 1.861, -14.444], [-10.173, 1.855, -14.394], [-14.036, 4.847, -13.657], [-6.234, 5.874, -13.558], [-10.037, 4.816, -13.637], [-1.845, 0.31, -13.54], [-4.024, 4.886, -12.478], [-12.094, 1.812, -12.383], [-5.814, 3.039, -12.238], [-2.231, 3.105, -12.118], [-8.759, 2.077, -12.19], [-0.082, 4.624, -12.187], [-15.366, 2.109, -12.11], [-7.962, 4.575, -12.149], [-12.052, 4.499, -12.138], [-1.963, 1.482, -10.079], [-6.055, 1.499, -10.102], [-10.081, 1.428, -10.057], [-13.987, 1.419, -10.04], [-4.022, 5.78, -10.108], [-12.025, 5.575, -9.988], [-8.047, 5.68, -9.952], [-16.022, 5.676, -9.943], [-2.037, 2.844, -8.03], [-5.996, 2.842, -8.04], [-10.025, 2.816, -8.039], [-14.047, 2.821, -8.031], [-4.014, 4.301, -8.098], [-0.006, 4.22, -8.002], [-8.018, 4.228, -8.002], [-12.036, 4.213, -7.988], [-12.041, 0.0, -6.021], [-14.048, 1.419, -6.021], [-8.028, 0.0, -6.021], [-10.034, 1.419, -6.021], [-4.014, 0.0, -6.021], [-6.021, 1.419, -6.021], [0.0, 0.0, -6.021], [-2.007, 1.419, -6.021], [-10.034, 2.838, -4.014], [-12.041, 4.257, -4.014], [-6.021, 2.838, -4.014], [-8.028, 4.257, -4.014], [-2.007, 2.838, -4.014], [-4.014, 4.257, -4.014], [-14.048, 2.838, -4.014], [0.0, 4.257, -4.014], [-8.028, 0.0, -2.007], [-10.034, 1.419, -2.007], [-4.014, 0.0, -2.007], [-6.021, 1.419, -2.007], [0.0, 0.0, -2.007], [-2.007, 1.419, -2.007], [-12.041, 0.0, -2.007], [-14.048, 1.419, -2.007], [-6.021, 2.838, 0.0], [-8.028, 4.257, 0.0], [-2.007, 2.838, 0.0], [-4.014, 4.257, 0.0], [-14.048, 2.838, 0.0], [0.0, 4.257, 0.0], [-10.034, 2.838, 0.0], [-12.041, 4.257, 0.0], [-4.014, 0.0, 2.007], [-6.021, 1.419, 2.007], [0.0, 0.0, 2.007], [-2.007, 1.419, 2.007], [-12.041, 0.0, 2.007], [-14.048, 1.419, 2.007], [-8.028, 0.0, 2.007], [-10.034, 1.419, 2.007], [-2.007, 2.838, 4.014], [-4.014, 4.257, 4.014], [-14.048, 2.838, 4.014], [0.0, 4.257, 4.014], [-10.034, 2.838, 4.014], [-12.041, 4.257, 4.014], [-6.021, 2.838, 4.014], [-8.028, 4.257, 4.014], [0.0, 0.0, 6.021], [-2.007, 1.419, 6.021], [-12.041, 0.0, 6.021], [-14.048, 1.419, 6.021], [-8.028, 0.0, 6.021], [-10.034, 1.419, 6.021], [-4.014, 0.0, 6.021], [-6.021, 1.419, 6.021], [-8.028, 4.229, 8.027], [-16.063, 4.254, 8.022], [-12.042, 4.262, 8.04], [-4.018, 4.249, 8.064], [-14.054, 2.865, 7.985], [-2.015, 2.854, 7.996], [-10.048, 2.836, 8.021], [-6.009, 2.795, 8.059], [-8.031, 5.698, 9.977], [-16.067, 5.68, 9.998], [-12.083, 5.695, 10.025], [-3.981, 5.671, 10.073], [-14.078, 1.425, 9.978], [-1.994, 1.44, 10.013], [-10.071, 1.437, 10.073], [-6.003, 1.376, 10.099], [-8.106, 4.29, 12.011], [-10.211, 2.983, 11.995], [-5.814, 2.998, 12.073], [-16.006, 4.37, 12.118], [-14.125, 2.691, 12.055], [-12.226, 4.388, 12.129], [-1.881, 2.728, 12.091], [-3.71, 4.494, 12.278], [-8.003, 0.86, 13.269], [-1.714, 5.573, 13.928], [-14.291, 5.525, 13.965], [-10.123, 1.996, 14.304], [-16.031, 2.517, 14.339], [-10.998, 5.151, 14.419], [-4.994, 5.202, 14.524], [-3.27, 2.536, 14.535], [-12.804, 2.506, 14.51], [-8.062, 3.766, 14.645], [-6.023, 1.994, 14.641], [-7.922, 1.358, 16.792], [-16.013, 4.465, 16.734], [-12.822, 4.468, 16.844], [-3.124, 4.422, 16.907], [-1.553, 1.561, 16.888], [-14.424, 1.576, 16.891], [-11.182, 1.524, 16.941], [-4.705, 1.451, 17.065], [-6.347, 4.256, 17.136], [-9.59, 4.368, 17.116], [-1.547, 5.37, 19.445], [-16.01, 2.538, 19.439], [-4.732, 5.325, 19.597], [-3.144, 2.537, 19.541], [-7.952, 5.334, 19.58], [-6.357, 2.436, 19.552], [-11.208, 5.341, 19.517], [-9.537, 2.447, 19.472], [-14.41, 5.351, 19.4], [-12.782, 2.53, 19.447], [-1.58, 1.509, 22.074], [-16.016, 4.37, 21.984], [-4.746, 1.58, 22.152], [-3.131, 4.347, 22.134], [-7.946, 1.539, 22.106], [-6.371, 4.364, 22.121], [-11.17, 1.521, 22.032], [-9.582, 4.358, 22.062], [-14.395, 1.5, 21.975], [-12.814, 4.343, 22.007], [-1.507, 5.375, 24.676], [-16.007, 2.475, 24.487], [-4.784, 5.406, 24.58], [-3.098, 2.468, 24.95], [-8.025, 5.419, 24.676], [-6.319, 2.546, 24.797], [-11.232, 5.26, 24.564], [-9.538, 2.521, 24.615], [-14.4, 5.248, 24.549], [-12.804, 2.469, 24.553]]}, "structure_relaxed_in_r2scan": {"lattice_angstrom": [[0.0, 5.676, 0.0], [-16.055, 0.0, 0.0], [-0.86, -2.106, 43.418]], "species": ["Mg", "Mg", "Mg", "Mg", "Mg", "Mg", "Mg", "Mg", "Mg", "Mg", "As", "As", "Mg", "Mg", "Mg", "Mg", "As", "Mg", "Mg", "Mg", "Mg", "As", "Mg", "As", "As", "As", "As", "As", "As", "Al", "Al", "Al", "Al", "Al", "Al", "Al", "Al", "As", "As", "As", "As", "Al", "As", "Al", "As", "Al", "As", "Al", "As", "Al", "As", "Al", "As", "Al", "As", "Al", "As", "Al", "As", "Al", "As", "Al", "As", "Al", "As", "Al", "As", "Al", "As", "Al", "As", "Al", "As", "Al", "As", "Al", "As", "Al", "As", "Al", "As", "Al", "As", "Al", "As", "Al", "As", "Al", "As", "Al", "As", "Al", "As", "Al", "As", "Al", "As", "As", "As", "As", "As", "Al", "Al", "Al", "Al", "Al", "Al", "Al", "Al", "As", "As", "As", "As", "As", "Al", "Mg", "As", "Al", "As", "Al", "As", "Mg", "Mg", "Mg", "As", "Mg", "Mg", "Mg", "Mg", "Mg", "Mg", "As", "Mg", "Mg", "Mg", "Mg", "Mg", "Mg", "Mg", "Mg", "Mg", "Mg", "Mg", "Mg", "Mg", "Mg", "Mg", "Mg", "Mg", "Mg", "Mg", "Mg", "Mg", "Mg", "Mg", "Mg", "Mg", "Mg", "Mg", "Mg", "Mg", "Mg", "Mg", "Mg", "Mg", "Mg", "Mg", "Mg", "Mg", "Mg", "Mg", "Mg"], "cartesian_positions_angstrom": [[-10.332, 3.577, -16.382], [-13.605, 3.575, -16.388], [-2.462, 1.215, -16.228], [-5.471, 1.136, -16.162], [-15.534, 0.372, -16.168], [-8.603, 0.705, -16.121], [-7.123, 3.73, -15.89], [-12.06, 0.668, -15.937], [-3.875, 4.012, -15.353], [-0.527, 3.233, -15.06], [-14.12, 1.866, -14.424], [-10.185, 1.854, -14.367], [-14.025, 4.838, -13.667], [-6.21, 5.894, -13.501], [-10.046, 4.824, -13.647], [-1.83, 0.288, -13.534], [-4.011, 4.853, -12.433], [-12.103, 1.828, -12.398], [-5.831, 3.055, -12.198], [-2.208, 3.088, -12.129], [-8.761, 2.07, -12.204], [-0.053, 4.606, -12.175], [-15.397, 2.064, -12.14], [-7.981, 4.571, -12.145], [-12.049, 4.505, -12.141], [-1.962, 1.474, -10.062], [-6.054, 1.478, -10.076], [-10.078, 1.42, -10.047], [-13.995, 1.42, -10.044], [-4.014, 5.776, -10.103], [-12.032, 5.576, -10.003], [-8.048, 5.67, -9.958], [-16.025, 5.673, -9.95], [-2.03, 2.845, -8.038], [-5.997, 2.843, -8.045], [-10.027, 2.819, -8.049], [-14.046, 2.823, -8.045], [-4.012, 4.299, -8.087], [-0.005, 4.226, -7.997], [-8.018, 4.229, -7.995], [-12.038, 4.22, -7.985], [-12.041, 0.0, -6.021], [-14.048, 1.419, -6.021], [-8.028, 0.0, -6.021], [-10.034, 1.419, -6.021], [-4.014, 0.0, -6.021], [-6.021, 1.419, -6.021], [0.0, 0.0, -6.021], [-2.007, 1.419, -6.021], [-10.034, 2.838, -4.014], [-12.041, 4.257, -4.014], [-6.021, 2.838, -4.014], [-8.028, 4.257, -4.014], [-2.007, 2.838, -4.014], [-4.014, 4.257, -4.014], [-14.048, 2.838, -4.014], [0.0, 4.257, -4.014], [-8.028, 0.0, -2.007], [-10.034, 1.419, -2.007], [-4.014, 0.0, -2.007], [-6.021, 1.419, -2.007], [0.0, 0.0, -2.007], [-2.007, 1.419, -2.007], [-12.041, 0.0, -2.007], [-14.048, 1.419, -2.007], [-6.021, 2.838, 0.0], [-8.028, 4.257, 0.0], [-2.007, 2.838, 0.0], [-4.014, 4.257, 0.0], [-14.048, 2.838, 0.0], [0.0, 4.257, 0.0], [-10.034, 2.838, 0.0], [-12.041, 4.257, 0.0], [-4.014, 0.0, 2.007], [-6.021, 1.419, 2.007], [0.0, 0.0, 2.007], [-2.007, 1.419, 2.007], [-12.041, 0.0, 2.007], [-14.048, 1.419, 2.007], [-8.028, 0.0, 2.007], [-10.034, 1.419, 2.007], [-2.007, 2.838, 4.014], [-4.014, 4.257, 4.014], [-14.048, 2.838, 4.014], [0.0, 4.257, 4.014], [-10.034, 2.838, 4.014], [-12.041, 4.257, 4.014], [-6.021, 2.838, 4.014], [-8.028, 4.257, 4.014], [0.0, 0.0, 6.021], [-2.007, 1.419, 6.021], [-12.041, 0.0, 6.021], [-14.048, 1.419, 6.021], [-8.028, 0.0, 6.021], [-10.034, 1.419, 6.021], [-4.014, 0.0, 6.021], [-6.021, 1.419, 6.021], [-8.021, 4.248, 8.022], [-16.06, 4.263, 8.011], [-12.043, 4.27, 8.022], [-4.014, 4.258, 8.043], [-14.052, 2.866, 7.998], [-2.011, 2.857, 8.005], [-10.038, 2.854, 8.011], [-6.009, 2.808, 8.055], [-8.02, 5.713, 9.988], [-16.061, 5.689, 9.997], [-12.062, 5.719, 10.001], [-3.99, 5.681, 10.055], [-14.071, 1.439, 9.983], [-1.994, 1.445, 10.004], [-10.048, 1.447, 10.018], [-5.998, 1.393, 10.058], [-8.109, 4.306, 11.997], [-10.188, 2.982, 11.933], [-5.832, 2.988, 12.063], [-16.006, 4.358, 12.09], [-14.079, 2.765, 12.035], [-12.168, 4.404, 12.058], [-1.906, 2.772, 12.066], [-3.729, 4.504, 12.224], [-8.013, 0.748, 13.446], [-1.721, 5.53, 13.965], [-14.344, 5.463, 14.051], [-10.164, 1.998, 14.193], [-16.042, 2.516, 14.334], [-11.039, 5.154, 14.397], [-4.979, 5.169, 14.519], [-3.283, 2.505, 14.522], [-12.807, 2.455, 14.506], [-8.059, 3.676, 14.643], [-5.972, 1.974, 14.573], [-7.894, 1.407, 16.898], [-16.028, 4.443, 16.745], [-12.812, 4.462, 16.825], [-3.143, 4.425, 16.872], [-1.565, 1.548, 16.905], [-14.427, 1.558, 16.912], [-11.097, 1.535, 16.909], [-4.758, 1.447, 17.042], [-6.341, 4.265, 17.097], [-9.574, 4.37, 17.067], [-1.568, 5.333, 19.469], [-16.018, 2.504, 19.461], [-4.736, 5.328, 19.634], [-3.168, 2.519, 19.565], [-7.96, 5.351, 19.595], [-6.361, 2.447, 19.551], [-11.206, 5.35, 19.53], [-9.542, 2.46, 19.482], [-14.4, 5.318, 19.421], [-12.766, 2.501, 19.493], [-1.59, 1.508, 22.129], [-16.015, 4.367, 22.008], [-4.746, 1.587, 22.186], [-3.14, 4.35, 22.166], [-7.966, 1.542, 22.132], [-6.39, 4.365, 22.157], [-11.176, 1.538, 22.071], [-9.576, 4.357, 22.103], [-14.378, 1.512, 22.016], [-12.791, 4.352, 22.034], [-1.528, 5.361, 24.758], [-16.009, 2.459, 24.588], [-4.783, 5.382, 24.632], [-3.093, 2.457, 25.009], [-8.016, 5.404, 24.764], [-6.339, 2.524, 24.835], [-11.219, 5.266, 24.635], [-9.551, 2.494, 24.678], [-14.398, 5.256, 24.613], [-12.802, 2.477, 24.655]]}}, {"contact_face": "(0001)", "contact_strains_percent": [3.0, -5.4], "area_angstrom2": 68.4, "formula": "Al34As40Mg46", "electron_barrier_eV": 0.89, "hole_barrier_eV": 1.1, "interface_energy_J_per_m2": -0.07, "rough_electron_barriers_at_the_semiconductors_upper_and_lower_faces_from_the_field_in_its_middle_eV": [0.81, 0.97], "k_mesh": [6, 2, 1], "largest_force_eV_per_angstrom": 0.08, "relaxation_settled": true, "thickest_mixed_layer_angstrom": 2.9, "contact_atoms": 46, "contact_atoms_over_3.6_angstrom_from_the_semiconductors": 27, "structure_from_the_learned_potential": {"lattice_angstrom": [[0.0, 5.676, 0.0], [-12.041, 0.0, 0.0], [-3.861, 0.909, 39.772]], "species": ["Mg", "Mg", "Mg", "Mg", "Mg", "Mg", "Mg", "Mg", "Mg", "Mg", "Mg", "Mg", "Mg", "Mg", "As", "As", "As", "As", "As", "As", "Al", "Al", "Al", "Al", "Al", "Al", "As", "As", "As", "Al", "As", "Al", "As", "Al", "As", "Al", "As", "Al", "As", "Al", "As", "Al", "As", "Al", "As", "Al", "As", "Al", "As", "Al", "As", "Al", "As", "Al", "As", "Al", "As", "Al", "As", "Al", "As", "Al", "As", "Al", "As", "Al", "As", "Al", "As", "Al", "As", "As", "As", "As", "Al", "Al", "Al", "Al", "Al", "As", "Al", "As", "As", "Mg", "Al", "Mg", "As", "As", "As", "Mg", "Mg", "Mg", "Mg", "Mg", "Mg", "As", "Mg", "Mg", "Mg", "Mg", "Mg", "Mg", "Mg", "Mg", "Mg", "Mg", "Mg", "Mg", "Mg", "Mg", "Mg", "Mg", "Mg", "Mg", "Mg", "Mg", "Mg", "Mg", "Mg", "Mg"], "cartesian_positions_angstrom": [[-9.646, 4.58, -15.447], [-6.691, 4.574, -15.333], [-2.141, 1.747, -15.147], [-5.188, 1.798, -15.201], [-11.147, 1.804, -15.182], [-0.574, 4.594, -14.979], [-8.171, 1.739, -14.996], [-3.692, 4.592, -14.888], [-5.883, 0.325, -12.705], [-10.15, 0.328, -12.741], [-2.016, 5.926, -12.567], [-1.993, 2.941, -12.231], [-6.108, 3.011, -12.25], [-9.939, 3.017, -12.25], [-8.02, 4.664, -12.251], [-4.014, 4.43, -12.02], [0.008, 4.452, -12.061], [-6.026, 1.466, -10.091], [-10.024, 1.462, -10.097], [-2.0, 1.444, -10.053], [-8.024, 5.718, -9.995], [-4.02, 5.728, -9.928], [0.013, 5.718, -9.943], [-10.025, 2.834, -8.034], [-6.028, 2.84, -8.03], [-2.003, 2.85, -8.018], [-8.027, 4.253, -8.037], [-4.018, 4.241, -8.004], [-12.03, 4.242, -8.008], [0.0, 0.0, -6.021], [-2.007, 1.419, -6.021], [-8.028, 0.0, -6.021], [-10.034, 1.419, -6.021], [-4.014, 0.0, -6.021], [-6.021, 1.419, -6.021], [-10.034, 2.838, -4.014], [0.0, 4.257, -4.014], [-6.021, 2.838, -4.014], [-8.028, 4.257, -4.014], [-2.007, 2.838, -4.014], [-4.014, 4.257, -4.014], [-8.028, 0.0, -2.007], [-10.034, 1.419, -2.007], [-4.014, 0.0, -2.007], [-6.021, 1.419, -2.007], [0.0, 0.0, -2.007], [-2.007, 1.419, -2.007], [-6.021, 2.838, 0.0], [-8.028, 4.257, 0.0], [-2.007, 2.838, 0.0], [-4.014, 4.257, 0.0], [-10.034, 2.838, 0.0], [-12.041, 4.257, 0.0], [-4.014, 0.0, 2.007], [-6.021, 1.419, 2.007], [0.0, 0.0, 2.007], [-2.007, 1.419, 2.007], [-8.028, 0.0, 2.007], [-10.034, 1.419, 2.007], [-2.007, 2.838, 4.014], [-4.014, 4.257, 4.014], [-10.034, 2.838, 4.014], [0.0, 4.257, 4.014], [-6.021, 2.838, 4.014], [-8.028, 4.257, 4.014], [0.0, 0.0, 6.021], [-2.007, 1.419, 6.021], [-8.028, 0.0, 6.021], [-10.034, 1.419, 6.021], [-4.014, 0.0, 6.021], [-6.021, 1.419, 6.021], [-12.046, 4.259, 8.039], [-4.028, 4.276, 8.067], [-8.018, 4.245, 8.071], [-2.022, 2.884, 7.974], [-10.03, 2.837, 7.993], [-6.021, 2.814, 8.039], [-0.028, 5.739, 9.998], [-4.008, 5.725, 10.069], [-10.034, 1.38, 9.946], [-8.021, 5.692, 10.08], [-2.018, 1.499, 9.996], [-6.025, 1.418, 10.07], [-10.041, 3.061, 11.799], [-1.969, 2.878, 12.024], [-6.042, 2.971, 12.089], [-0.1, 4.587, 12.214], [-3.896, 4.566, 12.282], [-8.057, 4.705, 12.411], [-1.936, 5.853, 13.763], [-10.154, 5.796, 13.831], [-5.948, 5.366, 14.011], [-12.02, 2.692, 14.204], [-8.608, 2.865, 14.406], [-3.399, 2.868, 14.432], [-6.0, 2.26, 14.751], [-12.026, 4.619, 16.604], [-10.498, 1.692, 16.666], [-1.516, 1.704, 16.691], [-6.011, 4.206, 16.926], [-7.513, 1.4, 16.88], [-4.5, 1.408, 16.877], [-9.064, 4.502, 16.858], [-2.952, 4.525, 16.833], [-7.506, 5.439, 19.494], [-6.009, 2.568, 19.504], [-10.526, 5.551, 19.347], [-9.002, 2.655, 19.379], [-1.486, 5.545, 19.331], [-12.022, 2.74, 19.266], [-4.51, 5.441, 19.475], [-3.013, 2.656, 19.358], [-7.524, 1.569, 22.097], [-6.008, 4.437, 22.11], [-10.542, 1.62, 21.95], [-9.008, 4.432, 21.998], [-1.474, 1.639, 21.901], [-12.019, 4.408, 21.915], [-4.477, 1.571, 22.077], [-3.006, 4.419, 21.963]]}, "structure_relaxed_in_r2scan": {"lattice_angstrom": [[0.0, 5.676, 0.0], [-12.041, 0.0, 0.0], [-3.886, 0.908, 40.096]], "species": ["Mg", "Mg", "Mg", "Mg", "Mg", "Mg", "Mg", "Mg", "Mg", "Mg", "Mg", "Mg", "Mg", "Mg", "As", "As", "As", "As", "As", "As", "Al", "Al", "Al", "Al", "Al", "Al", "As", "As", "As", "Al", "As", "Al", "As", "Al", "As", "Al", "As", "Al", "As", "Al", "As", "Al", "As", "Al", "As", "Al", "As", "Al", "As", "Al", "As", "Al", "As", "Al", "As", "Al", "As", "Al", "As", "Al", "As", "Al", "As", "Al", "As", "Al", "As", "Al", "As", "Al", "As", "As", "As", "As", "Al", "Al", "Al", "Al", "Al", "As", "Al", "As", "As", "Mg", "Al", "Mg", "As", "As", "As", "Mg", "Mg", "Mg", "Mg", "Mg", "Mg", "As", "Mg", "Mg", "Mg", "Mg", "Mg", "Mg", "Mg", "Mg", "Mg", "Mg", "Mg", "Mg", "Mg", "Mg", "Mg", "Mg", "Mg", "Mg", "Mg", "Mg", "Mg", "Mg", "Mg", "Mg"], "cartesian_positions_angstrom": [[-9.62, 4.552, -15.621], [-6.67, 4.552, -15.516], [-2.113, 1.736, -15.201], [-5.158, 1.801, -15.282], [-11.109, 1.803, -15.294], [-0.524, 4.592, -14.96], [-8.138, 1.742, -15.036], [-3.681, 4.591, -14.902], [-5.942, 0.268, -12.84], [-10.138, 0.25, -12.91], [-2.025, 5.904, -12.605], [-2.016, 2.957, -12.231], [-6.135, 2.992, -12.245], [-9.946, 2.972, -12.223], [-8.047, 4.646, -12.149], [-4.047, 4.441, -11.994], [0.014, 4.445, -12.03], [-6.037, 1.466, -10.059], [-10.032, 1.458, -10.049], [-2.009, 1.439, -10.044], [-8.034, 5.72, -9.958], [-4.039, 5.735, -9.926], [0.015, 5.722, -9.942], [-10.031, 2.84, -8.033], [-6.032, 2.844, -8.034], [-2.006, 2.856, -8.03], [-8.031, 4.252, -8.004], [-4.021, 4.246, -7.994], [-12.037, 4.248, -7.997], [0.0, 0.0, -6.021], [-2.007, 1.419, -6.021], [-8.028, 0.0, -6.021], [-10.034, 1.419, -6.021], [-4.014, 0.0, -6.021], [-6.021, 1.419, -6.021], [-10.034, 2.838, -4.014], [0.0, 4.257, -4.014], [-6.021, 2.838, -4.014], [-8.028, 4.257, -4.014], [-2.007, 2.838, -4.014], [-4.014, 4.257, -4.014], [-8.028, 0.0, -2.007], [-10.034, 1.419, -2.007], [-4.014, 0.0, -2.007], [-6.021, 1.419, -2.007], [0.0, 0.0, -2.007], [-2.007, 1.419, -2.007], [-6.021, 2.838, 0.0], [-8.028, 4.257, 0.0], [-2.007, 2.838, 0.0], [-4.014, 4.257, 0.0], [-10.034, 2.838, 0.0], [-12.041, 4.257, 0.0], [-4.014, 0.0, 2.007], [-6.021, 1.419, 2.007], [0.0, 0.0, 2.007], [-2.007, 1.419, 2.007], [-8.028, 0.0, 2.007], [-10.034, 1.419, 2.007], [-2.007, 2.838, 4.014], [-4.014, 4.257, 4.014], [-10.034, 2.838, 4.014], [0.0, 4.257, 4.014], [-6.021, 2.838, 4.014], [-8.028, 4.257, 4.014], [0.0, 0.0, 6.021], [-2.007, 1.419, 6.021], [-8.028, 0.0, 6.021], [-10.034, 1.419, 6.021], [-4.014, 0.0, 6.021], [-6.021, 1.419, 6.021], [-12.043, 4.258, 8.02], [-4.027, 4.278, 8.05], [-8.019, 4.252, 8.056], [-2.021, 2.885, 7.979], [-10.025, 2.841, 8.001], [-6.021, 2.822, 8.039], [-0.023, 5.735, 9.977], [-4.01, 5.727, 10.052], [-10.033, 1.38, 9.934], [-8.019, 5.696, 10.066], [-2.018, 1.492, 9.98], [-6.023, 1.421, 10.041], [-10.034, 3.049, 11.807], [-1.985, 2.892, 11.994], [-6.045, 2.963, 12.064], [-0.109, 4.567, 12.157], [-3.907, 4.568, 12.245], [-8.047, 4.7, 12.364], [-1.919, 5.843, 13.743], [-10.166, 5.772, 13.812], [-5.956, 5.318, 14.011], [-12.005, 2.71, 14.17], [-8.592, 2.883, 14.384], [-3.417, 2.888, 14.398], [-5.995, 2.208, 14.659], [-12.021, 4.626, 16.56], [-10.491, 1.693, 16.651], [-1.503, 1.71, 16.655], [-6.001, 4.208, 16.922], [-7.489, 1.415, 16.858], [-4.513, 1.413, 16.836], [-9.03, 4.51, 16.812], [-2.965, 4.537, 16.778], [-7.498, 5.446, 19.511], [-6.006, 2.558, 19.497], [-10.512, 5.536, 19.337], [-9.005, 2.656, 19.427], [-1.483, 5.53, 19.308], [-12.019, 2.719, 19.348], [-4.515, 5.445, 19.496], [-3.003, 2.657, 19.393], [-7.515, 1.557, 22.247], [-6.001, 4.427, 22.238], [-10.531, 1.622, 22.069], [-9.014, 4.421, 22.084], [-1.474, 1.638, 22.023], [-12.012, 4.428, 21.981], [-4.481, 1.568, 22.222], [-2.982, 4.416, 22.044]]}}, {"contact_face": "(10-11)", "contact_strains_percent": [0.9, -2.8], "area_angstrom2": 91.1, "formula": "Al51As58Mg55", "electron_barrier_eV": 0.76, "hole_barrier_eV": 1.24, "interface_energy_J_per_m2": 0.11, "rough_electron_barriers_at_the_semiconductors_upper_and_lower_faces_from_the_field_in_its_middle_eV": [0.57, 0.94], "k_mesh": [4, 4, 1], "largest_force_eV_per_angstrom": 0.047, "relaxation_settled": true, "thickest_mixed_layer_angstrom": 2.7, "contact_atoms": 55, "contact_atoms_over_3.6_angstrom_from_the_semiconductors": 24, "structure_from_the_learned_potential": {"lattice_angstrom": [[8.028, 5.676, 0.0], [-8.028, 5.676, 0.0], [1.528, -1.385, 40.666]], "species": ["Mg", "Mg", "Mg", "Mg", "Mg", "Mg", "Mg", "Mg", "Mg", "Mg", "Mg", "Mg", "As", "As", "Mg", "Mg", "Mg", "Mg", "Mg", "Mg", "As", "As", "As", "As", "Al", "Mg", "Al", "Mg", "As", "Al", "Al", "Al", "As", "Al", "As", "As", "As", "As", "As", "As", "Al", "Al", "Al", "Al", "Al", "Al", "Al", "Al", "As", "As", "As", "As", "Al", "As", "Al", "As", "Al", "As", "Al", "As", "Al", "As", "Al", "As", "Al", "As", "Al", "As", "Al", "As", "Al", "As", "Al", "As", "Al", "As", "Al", "As", "Al", "As", "Al", "As", "Al", "As", "Al", "As", "Al", "As", "Al", "As", "Al", "As", "Al", "As", "Al", "As", "Al", "As", "Al", "As", "Al", "As", "Al", "As", "Al", "As", "Al", "As", "As", "As", "As", "As", "Al", "Al", "Al", "Al", "Al", "Al", "Al", "Al", "As", "As", "As", "As", "Al", "As", "As", "Mg", "Mg", "Mg", "Mg", "Mg", "As", "As", "Mg", "Mg", "Mg", "Mg", "Mg", "Mg", "Mg", "Mg", "Mg", "Mg", "Mg", "Mg", "Mg", "Mg", "Mg", "Mg", "Mg", "Mg", "Mg", "Mg", "Mg", "Mg", "Mg", "Mg", "Mg", "Mg", "Mg", "Mg", "Mg", "Mg"], "cartesian_positions_angstrom": [[-1.048, 5.353, -19.166], [0.44, 11.069, -19.153], [-4.298, 5.372, -19.104], [5.143, 5.365, -18.967], [2.044, 5.464, -18.729], [-2.766, 2.722, -18.667], [-1.161, 8.538, -18.527], [3.59, 2.688, -18.507], [1.973, 8.552, -18.487], [0.395, 2.676, -18.378], [-2.374, 6.42, -16.686], [6.852, 6.068, -16.653], [0.091, 5.055, -16.589], [-4.079, 4.312, -16.57], [-6.136, 6.089, -16.521], [3.701, 7.156, -16.319], [-2.915, 9.384, -16.02], [2.18, 3.625, -15.827], [-1.666, 3.338, -15.837], [0.203, 8.902, -15.591], [1.97, 7.38, -14.245], [-1.928, 7.42, -14.242], [1.924, 1.62, -14.14], [5.985, 7.141, -14.132], [0.043, 5.903, -14.163], [-4.025, 5.767, -14.057], [0.01, 11.426, -14.036], [3.888, 5.633, -13.858], [-0.002, 4.335, -12.173], [2.048, 8.548, -12.062], [-1.987, 2.86, -12.06], [-1.996, 8.532, -12.015], [0.014, 9.957, -12.048], [1.972, 2.846, -12.006], [-3.978, 4.248, -12.034], [4.001, 4.161, -11.874], [2.011, 7.098, -10.068], [6.038, 7.103, -10.054], [-1.993, 7.073, -10.048], [-6.04, 7.074, -10.032], [0.012, 5.677, -10.074], [-4.012, 5.66, -10.038], [-0.008, 11.347, -10.005], [4.02, 5.685, -9.977], [2.011, 8.508, -8.036], [-2.005, 8.505, -8.031], [2.006, 2.838, -8.027], [-2.001, 2.844, -8.031], [0.007, 4.263, -8.056], [-4.013, 4.257, -8.025], [-0.001, 9.917, -8.022], [4.019, 4.25, -8.0], [-4.014, 5.676, -6.021], [2.007, 7.095, -6.021], [0.0, 0.0, -6.021], [-2.007, 7.095, -6.021], [0.0, 5.676, -6.021], [-2.007, 1.419, -6.021], [4.014, 5.676, -6.021], [2.007, 1.419, -6.021], [-2.007, 8.514, -4.014], [-4.014, 4.257, -4.014], [2.007, 2.838, -4.014], [0.0, 9.934, -4.014], [2.007, 8.514, -4.014], [0.0, 4.257, -4.014], [-2.007, 2.838, -4.014], [4.014, 4.257, -4.014], [0.0, 0.0, -2.007], [-2.007, 7.095, -2.007], [4.014, 5.676, -2.007], [2.007, 1.419, -2.007], [-4.014, 5.676, -2.007], [2.007, 7.095, -2.007], [0.0, 5.676, -2.007], [-2.007, 1.419, -2.007], [2.007, 2.838, 0.0], [0.0, 9.934, 0.0], [-2.007, 2.838, 0.0], [4.014, 4.257, 0.0], [-2.007, 8.514, 0.0], [-4.014, 4.257, 0.0], [2.007, 8.514, 0.0], [0.0, 4.257, 0.0], [4.014, 5.676, 2.007], [2.007, 1.419, 2.007], [0.0, 5.676, 2.007], [-2.007, 1.419, 2.007], [0.0, 0.0, 2.007], [-2.007, 7.095, 2.007], [-4.014, 5.676, 2.007], [2.007, 7.095, 2.007], [-2.007, 2.838, 4.014], [4.014, 4.257, 4.014], [2.007, 8.514, 4.014], [0.0, 4.257, 4.014], [2.007, 2.838, 4.014], [0.0, 9.934, 4.014], [-2.007, 8.514, 4.014], [-4.014, 4.257, 4.014], [0.0, 5.676, 6.021], [-2.007, 1.419, 6.021], [-4.014, 5.676, 6.021], [2.007, 7.095, 6.021], [4.014, 5.676, 6.021], [2.007, 1.419, 6.021], [0.0, 0.0, 6.021], [-2.007, 7.095, 6.021], [4.014, 4.273, 8.04], [-0.007, 4.272, 8.039], [-4.015, 4.217, 8.053], [-0.006, 9.893, 8.053], [2.004, 2.868, 8.007], [2.004, 8.491, 8.016], [-2.039, 8.509, 8.012], [-1.982, 2.833, 8.011], [4.141, 5.724, 10.006], [-0.136, 5.721, 10.006], [0.031, 11.348, 10.01], [-4.055, 5.669, 10.011], [-6.024, 7.167, 10.03], [6.102, 7.177, 10.055], [-2.097, 7.174, 10.056], [2.001, 7.08, 10.109], [2.001, 5.506, 12.174], [4.251, 4.568, 12.236], [-0.248, 4.564, 12.235], [-4.499, 7.689, 12.203], [0.481, 2.014, 12.207], [-2.488, 2.806, 12.234], [-1.533, 8.485, 12.231], [2.003, 8.573, 12.309], [-4.137, 4.809, 12.381], [0.114, 10.487, 12.379], [-6.026, 5.912, 14.194], [6.622, 6.063, 14.215], [-2.63, 6.064, 14.226], [0.455, 6.142, 14.408], [3.535, 6.148, 14.402], [2.001, 3.278, 14.767], [-2.929, 9.02, 14.888], [-1.096, 3.346, 14.899], [0.278, 9.118, 14.918], [-4.311, 3.442, 14.916], [1.992, 7.264, 16.844], [-1.216, 7.212, 16.82], [5.201, 7.207, 16.8], [0.409, 1.478, 16.748], [-4.423, 7.166, 16.767], [-6.029, 4.622, 17.234], [-1.276, 10.303, 17.232], [-2.765, 4.625, 17.226], [0.443, 4.598, 17.25], [3.566, 4.602, 17.219], [3.616, 8.456, 19.204], [0.349, 8.462, 19.21], [-1.202, 2.753, 19.168], [2.061, 2.753, 19.265], [-2.846, 8.455, 19.259], [-4.412, 5.837, 19.662], [-7.656, 5.844, 19.652], [-1.202, 5.85, 19.699], [2.008, 5.855, 19.704], [5.14, 5.836, 19.696]]}, "structure_relaxed_in_r2scan": {"lattice_angstrom": [[8.028, 5.676, 0.0], [-8.028, 5.676, 0.0], [1.468, -1.402, 40.759]], "species": ["Mg", "Mg", "Mg", "Mg", "Mg", "Mg", "Mg", "Mg", "Mg", "Mg", "Mg", "Mg", "As", "As", "Mg", "Mg", "Mg", "Mg", "Mg", "Mg", "As", "As", "As", "As", "Al", "Mg", "Al", "Mg", "As", "Al", "Al", "Al", "As", "Al", "As", "As", "As", "As", "As", "As", "Al", "Al", "Al", "Al", "Al", "Al", "Al", "Al", "As", "As", "As", "As", "Al", "As", "Al", "As", "Al", "As", "Al", "As", "Al", "As", "Al", "As", "Al", "As", "Al", "As", "Al", "As", "Al", "As", "Al", "As", "Al", "As", "Al", "As", "Al", "As", "Al", "As", "Al", "As", "Al", "As", "Al", "As", "Al", "As", "Al", "As", "Al", "As", "Al", "As", "Al", "As", "Al", "As", "Al", "As", "Al", "As", "Al", "As", "Al", "As", "As", "As", "As", "As", "Al", "Al", "Al", "Al", "Al", "Al", "Al", "Al", "As", "As", "As", "As", "Al", "As", "As", "Mg", "Mg", "Mg", "Mg", "Mg", "As", "As", "Mg", "Mg", "Mg", "Mg", "Mg", "Mg", "Mg", "Mg", "Mg", "Mg", "Mg", "Mg", "Mg", "Mg", "Mg", "Mg", "Mg", "Mg", "Mg", "Mg", "Mg", "Mg", "Mg", "Mg", "Mg", "Mg", "Mg", "Mg", "Mg", "Mg"], "cartesian_positions_angstrom": [[-1.027, 5.376, -19.164], [0.47, 11.104, -19.176], [-4.271, 5.38, -19.098], [5.185, 5.389, -19.001], [2.076, 5.469, -18.76], [-2.775, 2.732, -18.673], [-1.132, 8.574, -18.534], [3.618, 2.715, -18.543], [1.977, 8.565, -18.482], [0.425, 2.691, -18.406], [-2.375, 6.429, -16.687], [6.884, 6.038, -16.645], [0.048, 4.987, -16.555], [-4.12, 4.323, -16.548], [-6.118, 6.129, -16.524], [3.683, 7.046, -16.362], [-2.922, 9.391, -16.042], [2.185, 3.605, -15.849], [-1.747, 3.334, -15.786], [0.204, 8.894, -15.643], [1.954, 7.382, -14.249], [-1.941, 7.417, -14.232], [1.928, 1.607, -14.111], [5.992, 7.121, -14.098], [0.03, 5.901, -14.158], [-4.022, 5.745, -14.06], [0.02, 11.419, -14.025], [3.874, 5.638, -13.845], [-0.006, 4.344, -12.16], [2.041, 8.544, -12.075], [-1.985, 2.859, -12.057], [-1.997, 8.537, -12.022], [0.014, 9.956, -12.026], [1.966, 2.853, -12.006], [-3.981, 4.237, -12.017], [3.998, 4.157, -11.854], [2.009, 7.102, -10.063], [6.037, 7.105, -10.042], [-1.995, 7.078, -10.044], [-6.039, 7.078, -10.024], [0.01, 5.678, -10.074], [-4.012, 5.662, -10.046], [-0.007, 11.348, -10.006], [4.02, 5.688, -9.984], [2.01, 8.51, -8.043], [-2.007, 8.507, -8.037], [2.006, 2.838, -8.032], [-2.002, 2.845, -8.035], [0.006, 4.265, -8.047], [-4.014, 4.261, -8.02], [-0.002, 9.919, -8.013], [4.017, 4.254, -7.995], [-4.014, 5.676, -6.021], [2.007, 7.095, -6.021], [0.0, 0.0, -6.021], [-2.007, 7.095, -6.021], [0.0, 5.676, -6.021], [-2.007, 1.419, -6.021], [4.014, 5.676, -6.021], [2.007, 1.419, -6.021], [-2.007, 8.514, -4.014], [-4.014, 4.257, -4.014], [2.007, 2.838, -4.014], [0.0, 9.934, -4.014], [2.007, 8.514, -4.014], [0.0, 4.257, -4.014], [-2.007, 2.838, -4.014], [4.014, 4.257, -4.014], [0.0, 0.0, -2.007], [-2.007, 7.095, -2.007], [4.014, 5.676, -2.007], [2.007, 1.419, -2.007], [-4.014, 5.676, -2.007], [2.007, 7.095, -2.007], [0.0, 5.676, -2.007], [-2.007, 1.419, -2.007], [2.007, 2.838, 0.0], [0.0, 9.934, 0.0], [-2.007, 2.838, 0.0], [4.014, 4.257, 0.0], [-2.007, 8.514, 0.0], [-4.014, 4.257, 0.0], [2.007, 8.514, 0.0], [0.0, 4.257, 0.0], [4.014, 5.676, 2.007], [2.007, 1.419, 2.007], [0.0, 5.676, 2.007], [-2.007, 1.419, 2.007], [0.0, 0.0, 2.007], [-2.007, 7.095, 2.007], [-4.014, 5.676, 2.007], [2.007, 7.095, 2.007], [-2.007, 2.838, 4.014], [4.014, 4.257, 4.014], [2.007, 8.514, 4.014], [0.0, 4.257, 4.014], [2.007, 2.838, 4.014], [0.0, 9.934, 4.014], [-2.007, 8.514, 4.014], [-4.014, 4.257, 4.014], [0.0, 5.676, 6.021], [-2.007, 1.419, 6.021], [-4.014, 5.676, 6.021], [2.007, 7.095, 6.021], [4.014, 5.676, 6.021], [2.007, 1.419, 6.021], [0.0, 0.0, 6.021], [-2.007, 7.095, 6.021], [4.013, 4.274, 8.015], [0.002, 4.274, 8.014], [-4.012, 4.236, 8.038], [-0.002, 9.913, 8.042], [2.007, 2.864, 8.023], [2.007, 8.507, 8.016], [-2.03, 8.518, 8.02], [-1.984, 2.846, 8.014], [4.128, 5.732, 9.976], [-0.105, 5.729, 9.977], [0.022, 11.358, 10.018], [-4.04, 5.672, 10.019], [-6.018, 7.157, 10.031], [6.087, 7.179, 10.029], [-2.074, 7.168, 10.036], [2.007, 7.103, 10.074], [2.018, 5.467, 12.18], [4.286, 4.574, 12.162], [-0.238, 4.557, 12.158], [-4.505, 7.722, 12.244], [0.497, 2.028, 12.252], [-2.459, 2.8, 12.237], [-1.532, 8.459, 12.243], [1.993, 8.548, 12.307], [-4.133, 4.783, 12.362], [0.114, 10.481, 12.366], [-6.014, 5.897, 14.228], [6.633, 6.05, 14.228], [-2.632, 6.043, 14.231], [0.453, 6.103, 14.388], [3.548, 6.09, 14.405], [1.99, 3.277, 14.788], [-2.929, 8.996, 14.889], [-1.111, 3.317, 14.907], [0.28, 9.062, 14.878], [-4.313, 3.395, 14.878], [1.988, 7.252, 16.878], [-1.203, 7.214, 16.836], [5.195, 7.19, 16.834], [0.399, 1.49, 16.8], [-4.426, 7.179, 16.804], [-6.039, 4.596, 17.202], [-1.268, 10.273, 17.204], [-2.786, 4.602, 17.203], [0.439, 4.587, 17.269], [3.569, 4.581, 17.253], [3.606, 8.432, 19.289], [0.355, 8.449, 19.285], [-1.213, 2.762, 19.244], [2.043, 2.766, 19.341], [-2.85, 8.467, 19.337], [-4.435, 5.826, 19.704], [-7.684, 5.831, 19.706], [-1.221, 5.848, 19.748], [2.001, 5.836, 19.748], [5.135, 5.82, 19.733]]}}, {"contact_face": "(0001)", "contact_strains_percent": [0.4, -5.9], "area_angstrom2": 91.1, "formula": "Al51As57Mg65", "electron_barrier_eV": 0.81, "hole_barrier_eV": 1.18, "interface_energy_J_per_m2": 0.13, "rough_electron_barriers_at_the_semiconductors_upper_and_lower_faces_from_the_field_in_its_middle_eV": [0.74, 0.88], "k_mesh": [4, 2, 1], "largest_force_eV_per_angstrom": 0.037, "relaxation_settled": true, "thickest_mixed_layer_angstrom": 2.7, "contact_atoms": 65, "contact_atoms_over_3.6_angstrom_from_the_semiconductors": 41, "structure_from_the_learned_potential": {"lattice_angstrom": [[8.028, 0.0, 0.0], [0.0, 11.353, 0.0], [1.257, -2.02, 43.437]], "species": ["Mg", "Mg", "Mg", "Mg", "Mg", "Mg", "Mg", "Mg", "Mg", "Mg", "Mg", "Mg", "Mg", "Mg", "Mg", "Mg", "Mg", "Mg", "Mg", "As", "As", "As", "As", "Al", "Mg", "Mg", "Mg", "Al", "Al", "Al", "Al", "As", "As", "As", "As", "As", "As", "As", "As", "Al", "Al", "Al", "Al", "Al", "Al", "Al", "Al", "As", "As", "As", "As", "Al", "As", "Al", "As", "Al", "As", "Al", "As", "Al", "As", "Al", "As", "Al", "As", "Al", "As", "Al", "As", "Al", "As", "Al", "As", "Al", "As", "Al", "As", "Al", "As", "Al", "As", "Al", "As", "Al", "As", "Al", "As", "Al", "As", "Al", "As", "Al", "As", "Al", "As", "Al", "As", "Al", "As", "Al", "As", "Al", "As", "Al", "As", "Al", "As", "As", "As", "As", "As", "Al", "Al", "Al", "Al", "Al", "Al", "Al", "Al", "As", "As", "As", "As", "Mg", "Al", "As", "Mg", "As", "Al", "As", "As", "Mg", "Mg", "Mg", "Mg", "Mg", "Mg", "Mg", "Mg", "As", "Mg", "Mg", "Mg", "Mg", "Mg", "Mg", "Mg", "Mg", "Mg", "Mg", "Mg", "Mg", "Mg", "Mg", "Mg", "Mg", "Mg", "Mg", "Mg", "Mg", "Mg", "Mg", "Mg", "Mg", "Mg", "Mg", "Mg", "Mg", "Mg", "Mg", "Mg", "Mg", "Mg"], "cartesian_positions_angstrom": [[5.571, 6.202, -19.069], [7.151, 1.118, -18.751], [2.756, 5.115, -19.021], [2.016, 2.118, -18.58], [1.128, 10.229, -18.796], [0.443, 7.169, -18.718], [4.974, 3.138, -18.655], [3.334, 8.19, -18.698], [4.112, 11.348, -18.687], [7.865, 4.175, -18.693], [6.237, 9.215, -18.601], [6.278, 5.455, -16.32], [5.996, 11.285, -16.277], [2.108, 11.321, -16.27], [1.756, 5.551, -16.325], [0.055, 8.766, -15.861], [4.069, 8.891, -15.634], [3.911, 3.086, -15.692], [0.015, 2.858, -15.793], [6.054, 7.52, -14.435], [2.017, 7.561, -14.418], [5.928, 1.76, -14.273], [2.08, 1.73, -14.214], [4.031, 11.428, -14.082], [4.016, 5.853, -14.094], [8.016, 11.474, -13.958], [0.025, 5.934, -13.833], [6.028, 8.542, -12.113], [2.021, 8.565, -12.1], [5.998, 2.87, -12.02], [2.04, 2.875, -11.989], [4.032, 9.999, -12.057], [4.019, 4.291, -12.046], [8.034, 4.217, -11.99], [8.032, 9.915, -11.985], [6.015, 7.095, -10.096], [2.02, 7.096, -10.099], [6.027, 1.405, -10.046], [2.011, 1.395, -10.032], [4.017, 5.668, -10.025], [8.03, 5.673, -10.022], [4.023, 11.356, -9.996], [8.028, 11.33, -9.994], [6.024, 8.496, -8.047], [2.008, 8.496, -8.048], [6.023, 2.838, -8.029], [2.009, 2.838, -8.025], [4.016, 9.912, -8.022], [4.017, 4.254, -8.024], [0.003, 4.26, -8.021], [8.03, 9.913, -8.006], [0.0, 0.0, -6.021], [6.021, 7.095, -6.021], [0.0, 5.676, -6.021], [6.021, 1.419, -6.021], [4.014, 0.0, -6.021], [2.007, 7.095, -6.021], [4.014, 5.676, -6.021], [2.007, 1.419, -6.021], [2.007, 2.838, -4.014], [0.0, 9.934, -4.014], [2.007, 8.514, -4.014], [0.0, 4.257, -4.014], [6.021, 2.838, -4.014], [4.014, 9.934, -4.014], [6.021, 8.514, -4.014], [4.014, 4.257, -4.014], [4.014, 5.676, -2.007], [2.007, 1.419, -2.007], [4.014, 0.0, -2.007], [2.007, 7.095, -2.007], [8.028, 5.676, -2.007], [6.021, 1.419, -2.007], [8.028, 0.0, -2.007], [6.021, 7.095, -2.007], [6.021, 8.514, 0.0], [4.014, 4.257, 0.0], [6.021, 2.838, 0.0], [4.014, 9.934, 0.0], [2.007, 8.514, 0.0], [0.0, 4.257, 0.0], [2.007, 2.838, 0.0], [0.0, 9.934, 0.0], [0.0, 0.0, 2.007], [6.021, 7.095, 2.007], [0.0, 5.676, 2.007], [6.021, 1.419, 2.007], [4.014, 0.0, 2.007], [2.007, 7.095, 2.007], [4.014, 5.676, 2.007], [2.007, 1.419, 2.007], [2.007, 2.838, 4.014], [0.0, 9.934, 4.014], [2.007, 8.514, 4.014], [0.0, 4.257, 4.014], [6.021, 2.838, 4.014], [4.014, 9.934, 4.014], [6.021, 8.514, 4.014], [4.014, 4.257, 4.014], [4.014, 5.676, 6.021], [2.007, 1.419, 6.021], [4.014, 0.0, 6.021], [2.007, 7.095, 6.021], [0.0, 5.676, 6.021], [6.021, 1.419, 6.021], [0.0, 0.0, 6.021], [6.021, 7.095, 6.021], [4.009, 9.924, 8.048], [8.024, 9.923, 8.046], [4.016, 4.264, 8.052], [8.021, 4.267, 8.058], [2.002, 8.534, 7.988], [2.003, 2.873, 7.993], [6.019, 2.835, 8.008], [6.017, 8.49, 8.046], [3.99, 11.377, 10.024], [0.018, 11.375, 10.022], [4.012, 5.709, 10.04], [-0.017, 5.702, 10.059], [1.998, 7.126, 10.007], [6.019, 1.362, 9.966], [2.002, 1.479, 10.016], [6.014, 7.095, 10.082], [6.008, 2.874, 11.963], [2.012, 8.572, 11.982], [3.939, 10.232, 12.241], [6.018, 8.578, 12.164], [0.087, 10.229, 12.238], [1.989, 2.825, 12.076], [3.899, 4.522, 12.24], [0.073, 4.521, 12.276], [6.071, 0.183, 13.736], [2.031, 0.198, 13.715], [1.984, 5.825, 13.727], [5.964, 5.129, 13.978], [3.87, 2.661, 14.258], [8.144, 2.589, 14.268], [0.453, 8.617, 14.38], [3.525, 8.631, 14.396], [5.992, 7.634, 14.771], [4.922, -0.237, 16.674], [3.626, 4.856, 16.652], [0.725, 3.952, 16.821], [2.074, 10.005, 16.725], [5.852, 2.864, 16.497], [6.578, 5.956, 16.857], [1.524, 6.979, 16.802], [-0.139, 0.651, 16.603], [4.358, 7.994, 17.079], [-0.859, 9.068, 16.951], [2.719, 1.735, 16.798], [1.001, 2.105, 19.384], [6.125, 1.08, 19.291], [3.224, 0.032, 19.402], [1.767, 5.219, 19.411], [6.853, 4.166, 19.345], [3.929, 3.132, 19.311], [2.49, 8.324, 19.517], [-0.42, 7.291, 19.439], [4.674, 6.215, 19.424], [0.326, 10.407, 19.461], [5.443, 9.376, 19.521], [2.822, 1.752, 21.98], [-0.082, 0.775, 22.062], [5.052, -0.255, 22.107], [3.579, 4.887, 21.988], [0.676, 3.84, 21.991], [5.751, 2.793, 21.888], [4.316, 7.976, 22.099], [1.37, 6.913, 22.077], [6.49, 5.937, 21.984], [2.143, 10.062, 22.108], [7.252, 9.015, 22.13]]}, "structure_relaxed_in_r2scan": {"lattice_angstrom": [[8.028, 0.0, 0.0], [0.0, 11.353, 0.0], [1.255, -1.994, 43.432]], "species": ["Mg", "Mg", "Mg", "Mg", "Mg", "Mg", "Mg", "Mg", "Mg", "Mg", "Mg", "Mg", "Mg", "Mg", "Mg", "Mg", "Mg", "Mg", "Mg", "As", "As", "As", "As", "Al", "Mg", "Mg", "Mg", "Al", "Al", "Al", "Al", "As", "As", "As", "As", "As", "As", "As", "As", "Al", "Al", "Al", "Al", "Al", "Al", "Al", "Al", "As", "As", "As", "As", "Al", "As", "Al", "As", "Al", "As", "Al", "As", "Al", "As", "Al", "As", "Al", "As", "Al", "As", "Al", "As", "Al", "As", "Al", "As", "Al", "As", "Al", "As", "Al", "As", "Al", "As", "Al", "As", "Al", "As", "Al", "As", "Al", "As", "Al", "As", "Al", "As", "Al", "As", "Al", "As", "Al", "As", "Al", "As", "Al", "As", "Al", "As", "Al", "As", "As", "As", "As", "As", "Al", "Al", "Al", "Al", "Al", "Al", "Al", "Al", "As", "As", "As", "As", "Mg", "Al", "As", "Mg", "As", "Al", "As", "As", "Mg", "Mg", "Mg", "Mg", "Mg", "Mg", "Mg", "Mg", "As", "Mg", "Mg", "Mg", "Mg", "Mg", "Mg", "Mg", "Mg", "Mg", "Mg", "Mg", "Mg", "Mg", "Mg", "Mg", "Mg", "Mg", "Mg", "Mg", "Mg", "Mg", "Mg", "Mg", "Mg", "Mg", "Mg", "Mg", "Mg", "Mg", "Mg", "Mg", "Mg", "Mg"], "cartesian_positions_angstrom": [[5.581, 6.189, -19.082], [7.185, 1.114, -18.748], [2.773, 5.12, -18.999], [2.032, 2.126, -18.567], [1.14, 10.207, -18.773], [0.461, 7.162, -18.695], [4.993, 3.125, -18.657], [3.373, 8.18, -18.722], [4.133, 11.336, -18.664], [7.865, 4.181, -18.666], [6.262, 9.203, -18.617], [6.209, 5.449, -16.309], [6.045, 11.273, -16.261], [2.052, 11.353, -16.252], [1.752, 5.546, -16.312], [0.044, 8.753, -15.867], [4.065, 8.902, -15.668], [3.876, 3.128, -15.689], [0.014, 2.834, -15.819], [6.038, 7.514, -14.436], [2.023, 7.555, -14.426], [5.915, 1.763, -14.273], [2.083, 1.716, -14.189], [4.027, 11.421, -14.088], [4.003, 5.851, -14.076], [8.006, 11.494, -13.928], [0.015, 5.928, -13.861], [6.02, 8.537, -12.123], [2.018, 8.559, -12.116], [5.994, 2.879, -12.023], [2.037, 2.888, -11.985], [4.027, 9.997, -12.055], [4.016, 4.298, -12.019], [8.028, 4.226, -11.987], [8.026, 9.906, -11.972], [6.012, 7.101, -10.092], [2.018, 7.104, -10.096], [6.028, 1.411, -10.045], [2.006, 1.402, -10.03], [4.015, 5.673, -10.021], [8.028, 5.678, -10.029], [4.021, 11.358, -10.008], [8.026, 11.33, -10.001], [6.023, 8.502, -8.053], [2.007, 8.502, -8.054], [6.023, 2.84, -8.036], [2.007, 2.84, -8.031], [4.016, 9.92, -8.021], [4.015, 4.258, -8.015], [0.002, 4.265, -8.018], [8.029, 9.92, -8.002], [0.0, 0.0, -6.021], [6.021, 7.095, -6.021], [0.0, 5.676, -6.021], [6.021, 1.419, -6.021], [4.014, 0.0, -6.021], [2.007, 7.095, -6.021], [4.014, 5.676, -6.021], [2.007, 1.419, -6.021], [2.007, 2.838, -4.014], [0.0, 9.934, -4.014], [2.007, 8.514, -4.014], [0.0, 4.257, -4.014], [6.021, 2.838, -4.014], [4.014, 9.934, -4.014], [6.021, 8.514, -4.014], [4.014, 4.257, -4.014], [4.014, 5.676, -2.007], [2.007, 1.419, -2.007], [4.014, 0.0, -2.007], [2.007, 7.095, -2.007], [8.028, 5.676, -2.007], [6.021, 1.419, -2.007], [8.028, 0.0, -2.007], [6.021, 7.095, -2.007], [6.021, 8.514, 0.0], [4.014, 4.257, 0.0], [6.021, 2.838, 0.0], [4.014, 9.934, 0.0], [2.007, 8.514, 0.0], [0.0, 4.257, 0.0], [2.007, 2.838, 0.0], [0.0, 9.934, 0.0], [0.0, 0.0, 2.007], [6.021, 7.095, 2.007], [0.0, 5.676, 2.007], [6.021, 1.419, 2.007], [4.014, 0.0, 2.007], [2.007, 7.095, 2.007], [4.014, 5.676, 2.007], [2.007, 1.419, 2.007], [2.007, 2.838, 4.014], [0.0, 9.934, 4.014], [2.007, 8.514, 4.014], [0.0, 4.257, 4.014], [6.021, 2.838, 4.014], [4.014, 9.934, 4.014], [6.021, 8.514, 4.014], [4.014, 4.257, 4.014], [4.014, 5.676, 6.021], [2.007, 1.419, 6.021], [4.014, 0.0, 6.021], [2.007, 7.095, 6.021], [0.0, 5.676, 6.021], [6.021, 1.419, 6.021], [0.0, 0.0, 6.021], [6.021, 7.095, 6.021], [4.009, 9.928, 8.042], [8.022, 9.924, 8.035], [4.014, 4.264, 8.044], [8.021, 4.272, 8.054], [2.002, 8.529, 8.0], [2.001, 2.867, 8.004], [6.02, 2.835, 8.015], [6.015, 8.486, 8.056], [3.988, 11.376, 10.034], [0.011, 11.369, 10.025], [4.012, 5.704, 10.044], [-0.018, 5.706, 10.067], [2.0, 7.125, 10.008], [6.016, 1.365, 9.95], [1.996, 1.474, 10.011], [6.009, 7.095, 10.078], [6.022, 2.853, 11.973], [2.009, 8.577, 11.986], [3.934, 10.246, 12.244], [5.996, 8.584, 12.169], [0.074, 10.199, 12.214], [1.978, 2.817, 12.079], [3.888, 4.502, 12.233], [0.079, 4.523, 12.278], [6.129, 0.224, 13.815], [1.985, 0.182, 13.744], [1.989, 5.804, 13.758], [5.942, 5.067, 14.001], [3.894, 2.624, 14.253], [8.138, 2.599, 14.284], [0.435, 8.62, 14.378], [3.52, 8.66, 14.391], [5.968, 7.6, 14.714], [4.932, -0.248, 16.686], [3.612, 4.872, 16.633], [0.724, 3.961, 16.836], [2.062, 9.993, 16.719], [5.846, 2.883, 16.562], [6.569, 5.953, 16.829], [1.494, 6.994, 16.825], [-0.148, 0.648, 16.608], [4.346, 7.999, 17.06], [-0.874, 9.044, 16.942], [2.724, 1.746, 16.802], [1.024, 2.115, 19.389], [6.142, 1.095, 19.306], [3.24, 0.042, 19.404], [1.793, 5.23, 19.422], [6.875, 4.176, 19.358], [3.954, 3.148, 19.298], [2.508, 8.328, 19.514], [-0.397, 7.291, 19.438], [4.698, 6.224, 19.409], [0.342, 10.404, 19.458], [5.456, 9.376, 19.512], [2.82, 1.752, 21.978], [-0.083, 0.775, 22.069], [5.05, -0.256, 22.097], [3.593, 4.899, 21.974], [0.679, 3.841, 21.98], [5.745, 2.772, 21.876], [4.327, 7.994, 22.089], [1.379, 6.94, 22.076], [6.501, 5.959, 21.977], [2.148, 10.07, 22.101], [7.253, 9.024, 22.104]]}}], "notes_on_the_results": {"notes": ["in cells 1, 2, 3 and 4 the two interfaces together are rich in the semiconductor's anions, as the search could choose among a face's endings and add atoms; a real contact with fewer to draw on could have another barrier", "in all of its cells the two crystals have mixed, so the interface isn't abrupt: the barrier there is that of the mixed layer found, and not of the contact's own crystal and face, and the interface energy includes the heat of that reaction, as far as this thin cell and short search let it go", "the search could add or remove atoms at the chemical potentials given, as if from a reservoir, and the interface energy includes what that gained; had the two crystals been their only source, with pure elements left over, the same cells would give 0.44 J/m², or less if those elements reacted in turn"]}, "run_times": ["structure search with the learned potential PET-MAD, 4 runs (120 to 173 atoms): 436 to 905 s each on 16 vCPUs (AMD EPYC).", "r²SCAN relaxation in our DFT code, 4 runs (120 to 173 atoms): 129 to 219 s each on 16 vCPUs (AMD EPYC, Intel Xeon).", "r²SCAN single point in our DFT code (172 atoms): 2,237 s on 16 vCPUs (AMD EPYC).", "r²SCAN single point in our DFT code, 3 runs (120 to 173 atoms): 151 to 278 s each on 16 vCPUs (AMD EPYC)."]}